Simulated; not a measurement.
{"property": "XPS core-level shifts at a defect", "host": "zinc-blende InP", "formula": "InP", "space_group": "F-43m", "defect": "Mg on a site of In next to a vacancy of P", "symbol": "Mg_In–v_P(+2)", "charge": 2, "series": ["Core-level shifts of Mg in zinc-blende InP", "Core-level shifts of the host's atoms around a guest on a site of In next to a vacancy of P in zinc-blende InP"], "method": "Every value is calculated by DFT, and not measured, in the plane-wave PAW program VASP 6.6.1. The cell has 216 sites, on a lattice from r²SCAN in our DFT code, with one mean-value k-point, a cutoff of 320 eV and the PAW files In, Mg_GW and P_GW. The In that gets a hole has In_d instead, whose d shell is in the valence, both with the hole and without, but not in the relaxation or the table of atoms. The start is the lowest state of this charge in an earlier search of many sites, shapes and spins, in r²SCAN and HSE06. Its relaxation is in the meta-GGA r²SCAN, as a closed shell. That state's bonds, charges and core levels are used to choose at most three atoms, within 5.5 Å of the defect. On that structure, r²SCAN, the screened hybrid HSE06 and the GGA PBEsol give each one's binding energy as the difference of two total energies (ΔSCF), without and with a whole core hole. Its electron leaves the cell, the valence electrons relax, and the atoms and the other core electrons are held. The hole has no spin, and there is no spin–orbit coupling. Such an energy holds a constant of the PAW file, so only its shift is given, from a reference in the same supercell. Our own code aligns each cell with the perfect one by its far atoms' core levels, and takes out the potential of a charged defect's images, as Kumagai and Oba's point charges (Phys. Rev. B 89, 195205) in the crystal's calculated static permittivity. Bader charges are from critic2, with the smooth valence density summed in the whole density's basins, so they can differ from all-electron ones. The warm-ups start from neutral atoms' density, which in a charged cell draws a harmless warning from VASP's mixer (BRMIX).", "definitions": "A positive shift is to a higher binding energy. It's that between two peaks of one sample, with one Fermi level, in the limit of few defects. A defect that moves the Fermi level also moves all the peaks together, which isn't counted. A charged defect's own potential is counted, with no screening by free carriers or by a nearby defect of the other sign. The initial-state part is from the Kohn–Sham core level in the ground state, and the screening part is the rest, which is negative where the electrons screen the hole better than at the reference. The final state is the one that an SCF with a closed shell reached, and there are no satellites, widths or intensities. Few atoms lie beside a dilute defect, so a shift doesn't show that its peak could be seen. A small v is a vacancy.", "lab_check": "This method missed its lab check, whose mark was a mean miss of 25%. On 36 shifts of a host's atom with one or two known bonds changed, r²SCAN's mean miss was 0.63 eV, or 56% of the measured shifts' mean size (59% in HSE06 and 52% in PBEsol). Of the 34 that were measured at 0.3 eV or more, it gave 33 the right sign and 1 almost no shift, but it gave the smaller shift of Si–H in silicon the wrong sign. All are lines of O, C, Si, Ge or As, so no metal's line was checked, and none was measured at a lone defect in a bulk crystal. They are of the same bond at a surface, at an interface or in a film, where its strain, screening and charge differ. Our shift was too large in 13 of the 14 where our defect was charged (mostly O–H), and too small in 15 of the 22 where it was neutral. On 6 shifts between two forms of a guest, mostly in heavily doped or implanted samples, r²SCAN's mean miss was 2.55 eV (89%), with every sign right. Most of that miss is from two shifts in SiO₂ between forms of opposite charge, which it made about 2.5 times too large.", "known_error": "In our tests in r²SCAN, a cell about twice as large moved 35 shifts at 16 charged defects by a mean 0.02 eV (1.5% of their mean size) and at most 0.08, and 12 shifts at 6 neutral ones by a mean 0.04 eV (6%) and at most 0.15, at a deep defect in silicon. A cutoff of 600 eV with harder PAW files for the light elements moved 20 shifts by a mean 0.01 eV (0.7%). Like atoms' core levels in the perfect cells differ by up to 0.04 eV, and mostly by under 0.01, so a shift of under 0.1 eV means little. Searching 61 defects again, with three times the random moves, found a lower state at 7 of their 183 stable charges (4%).", "notes": ["With one k-point, atoms that should be alike beside a deep defect in silicon can differ in their places and shifts, and the most shifted of them is the one given. This host's narrow gap probably gives it the same error.", "In our test on one pair of gas molecules, the frozen core of this PAW file for Mg made the Mg 2p shift 13% larger than all-electron ΔSCF's in PySCF.", "In our tests on a few gas molecules, the frozen core of this PAW file for P made P 2p shifts about 8% larger than all-electron ΔSCF's in PySCF."], "lines": [{"line": "Mg 2p", "atom": "Mg1", "which": "the defect's own Mg", "neighbours_in_r²SCAN": "3 P at 2.44 Å", "Bader_charge_in_r²SCAN_e": 1.52, "against": "the line of Mg_In(-1) in the same crystal", "shift_eV": {"r²SCAN": 1.33, "HSE06": 1.37, "PBEsol": 1.28}, "agreement_between_methods": "The three methods agree on the sign. They span 0.09 eV, or 7% of their mean size.", "parts_in_r²SCAN_eV": {"initial_state": 1.3, "screening": 0.03}, "alignment_and_images_included_in_r²SCAN_eV": 0.49, "reference_sites_in_r²SCAN": [{"neighbours": "4 P at 2.51 Å", "Bader_charge_e": 1.55}]}, {"line": "P 2p", "atom": "P3", "which": "the P whose bonds the defect changes most, or one of several such, which is on or near a site of its own, 2.4 Å from the nearest part of the defect", "neighbours_in_r²SCAN": "1 Mg at 2.44 Å and 3 In at 2.53 to 2.57 Å", "Bader_charge_in_r²SCAN_e": -1.12, "against": "the line of P in the perfect crystal", "shift_eV": {"r²SCAN": 0.11, "HSE06": 0.11, "PBEsol": 0.1}, "agreement_between_methods": "The three methods don't settle the sign, as at least one is within 0.1 eV of zero. They span 0.01 eV, or 9% of their mean size.", "parts_in_r²SCAN_eV": {"initial_state": 0.01, "screening": 0.1}, "alignment_and_images_included_in_r²SCAN_eV": 0.29, "reference_sites_in_r²SCAN": [{"neighbours": "4 In at 2.56 Å", "Bader_charge_e": -0.82}]}, {"line": "In 3d", "atom": "In5", "which": "the In whose bonds the defect changes most, or one of several such, which is on or near a site of its own, 3.1 Å from the nearest part of the defect", "neighbours_in_r²SCAN": "3 P at 2.49 to 2.50 Å", "Bader_charge_in_r²SCAN_e": 0.76, "against": "the line of In in the perfect crystal", "shift_eV": {"r²SCAN": 1.04, "HSE06": 1.14, "PBEsol": 0.95}, "agreement_between_methods": "The three methods agree on the sign. They span 0.19 eV, or 18% of their mean size.", "parts_in_r²SCAN_eV": {"initial_state": 1.1, "screening": -0.06}, "alignment_and_images_included_in_r²SCAN_eV": 0.28, "reference_sites_in_r²SCAN": [{"neighbours": "4 P at 2.56 Å", "Bader_charge_e": 0.82}]}], "structure_in_r²SCAN": {"shape": "One Mg lies 0.51 Å from a 4-fold site of In, with 3 P at 2.44 Å. A 4-fold site of P is empty, 3.06 Å from the Mg.", "largest_force_eV_per_Å": 0.03, "triplet_above_the_closed_shell_at_this_structure_and_k_point_eV": 1.17, "nearest_and_most_shifted_atoms": {"columns": "atom, x, y and z (Å from the defect's middle), Bader charge (e), and initial-state shift (eV; In 3d, Mg 2p and P 2p) from its own site in the perfect crystal, or for one of the defect's own atoms from its reference. The initial-state shifts of In are rough here, with the d shell frozen, which has moved them by up to 0.6 eV, or more than their size", "rows": ["Mg1 0.884 -0.884 0.885 +1.52 +1.30", "P2 2.054 0.905 2.055 -1.12 +0.01", "P3 -0.904 -2.054 2.055 -1.12 +0.01", "P4 2.053 -2.052 -0.906 -1.12 +0.01", "In5 -2.668 2.669 0.929 +0.76 +1.12", "In6 0.930 2.672 -2.667 +0.76 +1.12", "In7 -2.673 -0.930 -2.667 +0.76 +1.12", "In8 3.544 -3.543 0.558 +0.82 +0.27", "In9 0.560 -3.546 3.546 +0.82 +0.26", "In10 3.546 -0.559 3.546 +0.82 +0.26", "P11 -3.856 3.857 -0.920 -0.81 +0.67", "In12 -2.320 -3.594 0.629 +0.83 +0.34", "In13 3.594 2.320 0.629 +0.83 +0.34", "P14 -0.920 3.858 -3.858 -0.81 +0.67", "P15 -3.858 0.920 -3.859 -0.81 +0.67", "In16 0.633 2.326 3.594 +0.83 +0.34", "P17 -0.827 3.861 2.114 -0.81 +0.63", "P18 -3.860 0.828 2.114 -0.81 +0.63"]}, "references": {"Mg_In(-1)": "One Mg lies on a 4-fold site of In, with 4 P at 2.51 Å."}, "primitive_cell_Å": ["2.9534 -2.9534 0.0000", "-2.9534 0.0000 -2.9533", "2.9534 2.9534 0.0000"], "supercell_matrix": [[-3, -6, -3], [-3, 0, 3], [-3, 0, -3]], "nearest_image_Å": 17.7}, "run_times": ["r²SCAN relaxation in VASP, with core levels and a triplet's single point, 2 runs (215 to 216 atoms): 1,420 to 2,004 s each on 16 vCPUs (AMD EPYC, Intel Xeon).", "r²SCAN relaxation of the perfect cell in VASP, with core levels (216 atoms): 286 s on 16 vCPUs (Intel Xeon).", "r²SCAN single point in VASP, and its Bader charges in critic2, 3 runs (215 to 216 atoms): 356 to 588 s each on 16 vCPUs (AMD EPYC, Intel Xeon).", "r²SCAN single points without a core hole and with each, in VASP, from a semilocal warm-up, 5 runs (215 to 216 atoms): 763 to 1,602 s each on 16 vCPUs (AMD EPYC, Intel Xeon).", "HSE06 single point without a core hole, in VASP, from a semilocal warm-up, 5 runs (215 to 216 atoms): 1,345 to 2,782 s each on 16 vCPUs (AMD EPYC, Intel Xeon).", "HSE06 single point with a core hole, in VASP, from a semilocal warm-up, 6 runs (215 to 216 atoms): 1,427 to 2,828 s each on 16 vCPUs (AMD EPYC).", "PBEsol single points without a core hole and with each, in VASP, from a semilocal warm-up, 5 runs (215 to 216 atoms): 291 to 1,119 s each on 16 vCPUs (AMD EPYC).", "PBEsol single point without a core hole, in VASP, from a semilocal warm-up (216 atoms): 126 s on 16 vCPUs (Intel Xeon)."]}